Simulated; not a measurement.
{"material": "amorphous SiO₂/largely crystalline HfO₂ with an oxide layer of Ti", "family": "dipole layers between amorphous silica and largely crystalline hafnia", "design": {"dopant": "Ti", "codopant": null, "share": 50}, "added_cations_1e14_per_cm2": {"Ti": 7.26}, "method": "Learned potentials made this structure. NEP89 quenched the two films, and PET-MAD relaxed them, and then, with every mass set to 25 u, melted the middle of the stack at 5000 K, held it at 3200 K for 4.5 ps, cooled it to 1400 K in 9 ps and then to 100 K, and relaxed it. r²SCAN at 500 eV (PAW, Γ point, dipole correction) then relaxed it for up to 12 steps, towards 0.12 eV/Å. Atoms tagged 0 stayed where the potentials put them, and those tagged 2 moved as one body. The undoped stacks' and crystalline oxides' values were calculated beforehand in the DFT code, with the same PAW files. A threshold shift is the vacuum step of a blank, which is the same stack with a layer of HfO₂, less this stack's.", "check_against_measurements": "This method missed its check: for six elements, differences between mean shifts were 0.32 V off, where 0.25 was allowed and predicting no change gives 0.44. That supports a large change's direction, and not its size. The other quantities are unchecked. Measured with Ti alone, in other stacks: about +0.25 V for 1 nm of its oxide (Maeng et al., Applied Physics Letters 96, 082905, 2010).", "limits": "There is no silicon channel, gate metal or fixed charge, and the layer was put at the interface by hand. The potentials have no explicit long-range electrostatics. PET-MAD's energies favour large dipoles more than r²SCAN's do, so it probably exaggerates differences between layers. The slab's free faces can set its gap. The melt's height is fixed by an assumed volume for each oxide, which the added thickness mostly repeats.", "note": "This is one small glass. Its step scatters from glass to glass by 0.6 to 1.2 V, depending on the layer, so only the mean of many is a prediction. A state's shares are as the DFT code divides it among the atoms, and another division would give other shares.", "zero_of_the_shifts": "The blank only adds HfO₂ to HfO₂, which should shift nothing, yet its vacuum step lies 0.26 ± 0.05 V from that of the stack with no layer, for an unknown cause. So the zero of these shifts is unsure by about that much, and those from the blank were mostly more negative than the measured ones. This layer's mean shift is negative from the blank and positive from the stack with no layer, so the calculation doesn't show which way it moves a threshold.", "threshold_shift_of_all_cells_V": {"mean": -0.029, "standard_error": 0.062, "cells": 127, "mean_from_the_stack_with_no_layer": 0.234}, "r2SCAN": {"vacuum_step_hafnia_less_silica_eV": -1.255, "slab_gap_eV": 2.715, "highest_filled_state_shares": {"O": 0.95, "Si": 0.0, "Hf": 0.04, "Ti": 0.0}, "lowest_empty_state_shares": {"O": 0.21, "Si": 0.0, "Hf": 0.04, "Ti": 0.75}, "threshold_shift_V": -0.021, "largest_force_left_eV_per_angstrom": 0.107, "dopants": {"Ti": {"effective_coordination_number": 4.29, "oxygen_bond_angstrom": 1.867, "share_of_its_oxygens_on_Si": 0.33, "share_of_its_oxygens_on_Hf": 0.67}}, "Si_O_Si_bridges": 42, "oxygens_on_one_Si": 12, "O_O_bonds": 0}, "structure_from_the_learned_potentials": {"cell_angstrom": [10.5, 10.5, 29.0], "elements": "O O O O O O Si O Si Si Si O O O O O Si Si Si O O O O O O Si Si Si O O O Si O O O O Si O O O O Si O O O O Si Si O O Si Si O O Si O O O O O Si Si Si Si O O O Si O O O Si O O Hf O O Hf Hf Hf O O O Hf O O O O Hf O O O Hf O O Hf O O O O Hf O Hf O O Hf O O O O O O Hf Hf Hf O Hf Hf O O O Hf Hf O Hf O O O Hf O Hf O O O O O O O O Hf Hf O O Hf O O O O Ti Ti Ti O O O O O Ti O O Ti O O Ti O O Ti Ti O", "tags": "010001100100101110101101100111011110100001101111011100001100000110101010222211121121122122122121222111221222211122111111122211121211212121222211111111111111111111111111", "positions_angstrom": [[2.609, 7.785, 8.228], [3.435, 5.151, 14.876], [5.663, 5.964, 8.444], [4.306, 8.141, 6.279], [8.296, 1.01, 6.116], [6.158, 7.961, 11.689], [9.969, 4.527, 11.698], [8.242, 5.737, 7.439], [5.286, 4.387, 8.378], [8.9, 2.265, 13.302], [10.488, 8.053, 6.393], [6.395, 3.799, 7.369], [3.337, 3.223, 11.35], [2.153, 3.563, 5.659], [5.404, 3.694, 9.852], [1.402, 9.895, 9.127], [2.371, 4.5, 11.275], [8.825, 5.439, 5.953], [1.305, 8.281, 9.018], [3.838, 4.085, 7.716], [4.683, 1.167, 9.968], [3.074, 5.91, 11.59], [0.274, 1.742, 5.949], [9.656, 6.068, 12.048], [5.215, 10.009, 13.106], [6.728, 1.001, 6.446], [0.624, 3.317, 6.193], [8.413, 1.352, 15.904], [7.673, 7.216, 9.686], [10.17, 0.296, 10.849], [6.477, 1.127, 8.074], [5.741, 0.216, 9.188], [10.431, 1.655, 13.28], [3.558, 8.49, 11.708], [4.79, 1.488, 14.689], [6.797, 8.0, 7.463], [0.702, 3.579, 9.307], [1.538, 8.068, 5.875], [9.853, 0.628, 8.144], [2.889, 5.972, 6.204], [6.051, 10.086, 6.022], [2.376, 7.382, 11.742], [1.075, 2.029, 9.6], [4.785, 4.361, 5.299], [9.411, 1.762, 17.106], [1.888, 4.581, 9.735], [4.709, 2.568, 10.802], [0.357, 0.588, 9.427], [9.567, 6.902, 5.655], [9.883, 4.085, 10.124], [4.934, 8.481, 12.588], [7.346, 8.453, 10.712], [9.976, 4.324, 5.624], [4.895, 9.647, 8.344], [7.15, 6.618, 8.256], [6.222, 2.207, 5.462], [5.355, 2.059, 12.204], [1.318, 7.66, 10.52], [7.487, 4.775, 5.19], [0.604, 3.731, 7.748], [3.409, 4.463, 6.182], [5.507, 8.925, 7.025], [6.265, 3.812, 5.748], [4.558, 1.013, 13.174], [4.74, 7.45, 13.81], [0.049, 7.833, 8.045], [5.5, 3.978, 16.042], [2.859, 7.511, 6.644], [6.832, 9.875, 10.054], [9.984, 9.557, 6.044], [0.376, 9.427, 13.546], [9.77, 0.587, 6.537], [8.833, 3.532, 21.796], [1.84, 8.783, 21.803], [7.084, 10.197, 22.281], [3.584, 1.137, 23.81], [5.272, 5.472, 18.48], [5.008, 10.413, 16.014], [1.862, 3.582, 19.48], [5.335, 2.284, 23.384], [2.77, 4.338, 17.676], [10.283, 6.136, 14.824], [3.589, 8.828, 23.761], [0.087, 6.614, 16.768], [8.847, 9.709, 17.862], [1.837, 6.061, 21.993], [7.086, 6.388, 23.805], [1.208, 0.402, 15.671], [7.085, 4.946, 22.28], [1.836, 3.533, 21.799], [1.63, 7.35, 13.188], [5.339, 3.53, 21.797], [3.585, 10.196, 22.284], [1.66, 6.919, 18.443], [8.835, 8.781, 21.799], [5.358, 8.994, 19.639], [0.087, 6.387, 23.808], [5.334, 0.809, 21.996], [7.086, 1.138, 23.806], [6.864, 1.317, 16.397], [1.918, 8.546, 19.647], [10.272, 4.89, 17.616], [8.835, 2.284, 23.381], [3.587, 3.579, 23.755], [1.882, 7.286, 15.796], [1.838, 7.532, 23.385], [1.836, 0.811, 21.995], [0.085, 1.139, 23.808], [3.588, 6.386, 23.806], [3.413, 4.963, 20.086], [8.859, 10.498, 15.208], [0.189, 4.518, 20.172], [0.086, 10.198, 22.284], [3.586, 4.946, 22.279], [8.679, 8.786, 19.586], [4.883, 10.091, 18.032], [6.519, 6.612, 17.234], [5.302, 3.913, 19.758], [7.152, 4.73, 20.187], [0.078, 9.582, 19.952], [1.334, 1.791, 18.632], [5.336, 7.533, 23.381], [1.836, 2.284, 23.383], [0.085, 8.829, 23.759], [3.233, 0.879, 18.632], [1.96, 9.801, 18.113], [3.632, 2.47, 19.774], [8.836, 0.808, 21.993], [0.123, 0.168, 17.496], [5.334, 8.781, 21.796], [3.539, 3.44, 15.967], [7.067, 9.932, 20.194], [5.336, 6.058, 21.991], [6.486, 8.83, 16.036], [7.083, 8.83, 23.756], [8.468, 7.092, 16.663], [7.086, 3.581, 23.757], [3.512, 9.999, 20.199], [0.083, 3.58, 23.754], [0.086, 4.948, 22.281], [8.836, 7.533, 23.384], [8.837, 6.06, 21.993], [0.063, 8.784, 16.368], [9.015, 5.05, 19.172], [7.609, 4.786, 17.531], [8.417, 2.596, 14.824], [6.749, 7.749, 18.818], [8.631, 8.086, 14.151], [10.115, 7.17, 13.429], [8.324, 8.775, 15.774], [1.546, 1.399, 14.087], [3.385, 9.366, 15.324], [2.018, 2.886, 14.824], [2.929, 0.905, 12.974], [1.024, 4.228, 12.16], [3.792, 1.567, 16.879], [6.753, 3.21, 16.964], [8.159, 0.963, 12.677], [6.057, 2.646, 18.492], [3.49, 6.137, 18.374], [8.673, 8.791, 11.588], [3.833, 7.575, 19.525], [1.498, 9.058, 15.094], [8.87, 3.626, 12.468], [9.37, 6.953, 19.219], [9.5, 10.205, 12.404], [3.561, 6.872, 15.09], [4.458, 6.905, 16.761]]}, "structure_after_r2SCAN": {"cell_angstrom": [10.5, 10.5, 29.0], "elements": "O O O O O O Si O Si Si Si O O O O O Si Si Si O O O O O O Si Si Si O O O Si O O O O Si O O O O Si O O O O Si Si O O Si Si O O Si O O O O O Si Si Si Si O O O Si O O O Si O O Hf O O Hf Hf Hf O O O Hf O O O O Hf O O O Hf O O Hf O O O O Hf O Hf O O Hf O O O O O O Hf Hf Hf O Hf Hf O O O Hf Hf O Hf O O O Hf O Hf O O O O O O O O Hf Hf O O Hf O O O O Ti Ti Ti O O O O O Ti O O Ti O O Ti O O Ti Ti O", "tags": "010001100100101110101101100111011110100001101111011100001100000110101010222211121121122122122121222111221222211122111111122211121211212121222211111111111111111111111111", "positions_angstrom": [[2.609, 7.785, 8.228], [3.424, 5.052, 14.892], [5.663, 5.964, 8.444], [4.306, 8.141, 6.279], [8.296, 1.01, 6.116], [6.11, 7.914, 11.686], [9.959, 4.496, 11.688], [8.242, 5.737, 7.439], [5.286, 4.387, 8.378], [8.867, 2.198, 13.243], [10.488, 8.053, 6.393], [6.395, 3.799, 7.369], [3.362, 3.244, 11.384], [2.153, 3.563, 5.659], [5.405, 3.685, 9.852], [1.426, 9.892, 9.104], [2.35, 4.483, 11.302], [8.825, 5.439, 5.953], [1.307, 8.277, 9.024], [3.838, 4.085, 7.716], [4.693, 1.166, 9.979], [2.976, 5.912, 11.677], [0.274, 1.742, 5.949], [9.663, 6.045, 12.015], [5.193, 9.963, 13.135], [6.728, 1.001, 6.446], [0.624, 3.317, 6.193], [8.319, 1.334, 15.885], [7.658, 7.197, 9.69], [10.145, 0.24, 10.786], [6.477, 1.127, 8.074], [5.742, 0.214, 9.189], [10.382, 1.55, 13.231], [3.542, 8.472, 11.741], [4.677, 1.423, 14.71], [6.797, 8.0, 7.463], [0.71, 3.566, 9.305], [1.538, 8.068, 5.875], [9.853, 0.628, 8.144], [2.889, 5.972, 6.204], [6.051, 10.086, 6.022], [2.33, 7.406, 11.801], [1.087, 2.016, 9.606], [4.785, 4.361, 5.299], [9.284, 1.774, 17.103], [1.894, 4.563, 9.756], [4.717, 2.564, 10.818], [0.376, 0.579, 9.399], [9.567, 6.902, 5.655], [9.884, 4.067, 10.111], [4.912, 8.43, 12.624], [7.289, 8.415, 10.71], [9.976, 4.324, 5.624], [4.895, 9.647, 8.344], [7.15, 6.618, 8.256], [6.222, 2.207, 5.462], [5.342, 2.026, 12.23], [1.304, 7.688, 10.55], [7.487, 4.775, 5.19], [0.604, 3.731, 7.748], [3.409, 4.463, 6.182], [5.507, 8.925, 7.025], [6.265, 3.812, 5.748], [4.534, 0.966, 13.174], [4.729, 7.395, 13.845], [0.049, 7.833, 8.045], [5.388, 3.877, 16.184], [2.859, 7.511, 6.644], [6.813, 9.852, 10.065], [9.984, 9.557, 6.044], [0.088, 9.237, 13.494], [9.77, 0.587, 6.537], [8.693, 3.316, 21.877], [1.7, 8.568, 21.884], [6.944, 9.981, 22.362], [3.444, 0.922, 23.891], [5.146, 5.336, 18.57], [4.861, 10.341, 16.037], [1.731, 3.453, 19.514], [5.195, 2.068, 23.465], [2.646, 4.259, 17.715], [10.194, 6.193, 14.8], [3.449, 8.613, 23.842], [-0.009, 6.548, 16.783], [8.923, 9.608, 17.964], [1.697, 5.846, 22.074], [6.946, 6.172, 23.887], [1.173, 0.261, 15.481], [6.945, 4.731, 22.361], [1.696, 3.318, 21.88], [1.644, 7.453, 13.292], [5.199, 3.314, 21.878], [3.445, 9.98, 22.366], [1.535, 6.842, 18.474], [8.695, 8.565, 21.881], [5.22, 8.874, 19.685], [-0.053, 6.172, 23.889], [5.194, 0.594, 22.077], [6.946, 0.923, 23.887], [6.772, 1.283, 16.377], [1.752, 8.452, 19.716], [10.133, 4.856, 17.66], [8.695, 2.069, 23.462], [3.447, 3.363, 23.836], [1.857, 7.144, 15.85], [1.698, 7.317, 23.467], [1.696, 0.595, 22.076], [-0.055, 0.923, 23.889], [3.448, 6.17, 23.887], [3.276, 4.822, 20.144], [8.876, 10.43, 15.381], [0.061, 4.365, 20.232], [-0.054, 9.982, 22.365], [3.446, 4.731, 22.361], [8.596, 8.698, 19.674], [4.709, 9.958, 18.058], [6.41, 6.421, 17.323], [5.166, 3.772, 19.849], [7.019, 4.56, 20.261], [-0.04, 9.381, 20.215], [1.217, 1.74, 18.547], [5.196, 7.318, 23.463], [1.696, 2.068, 23.465], [-0.055, 8.614, 23.84], [3.065, 0.752, 18.662], [1.695, 9.735, 18.187], [3.474, 2.33, 19.806], [8.696, 0.592, 22.074], [0.013, 0.134, 17.267], [5.194, 8.566, 21.878], [3.424, 3.368, 16.039], [6.931, 9.776, 20.26], [5.196, 5.843, 22.072], [6.386, 8.901, 16.023], [6.943, 8.614, 23.837], [8.343, 7.027, 16.696], [6.946, 3.365, 23.839], [3.35, 9.864, 20.243], [-0.057, 3.365, 23.836], [-0.054, 4.733, 22.362], [8.696, 7.318, 23.466], [8.697, 5.844, 22.075], [0.004, 8.663, 16.255], [8.902, 4.938, 19.256], [7.506, 4.662, 17.627], [8.36, 2.503, 14.75], [6.586, 7.636, 18.841], [8.362, 7.972, 14.155], [9.908, 7.218, 13.409], [8.176, 8.678, 15.781], [1.531, 1.378, 14.028], [3.292, 9.228, 15.313], [1.906, 2.838, 14.868], [2.912, 0.864, 12.915], [1.0, 4.154, 12.164], [3.671, 1.476, 16.919], [6.628, 3.077, 17.112], [8.095, 0.91, 12.635], [5.922, 2.474, 18.608], [3.369, 6.038, 18.452], [8.614, 8.7, 11.606], [3.697, 7.451, 19.595], [1.442, 8.837, 14.987], [8.863, 3.58, 12.446], [9.202, 6.844, 19.306], [9.438, 10.163, 12.318], [3.541, 6.773, 15.12], [4.392, 6.79, 16.82]]}, "run_times": ["melt and quench of 2 cells with the learned potential PET-MAD, 64 runs (168 atoms): 2,288 to 5,323 s each on 4 vCPUs (AMD EPYC, Intel Xeon).", "r²SCAN relaxation, 128 runs (168 atoms): 71 to 881 s each on 16 vCPUs (AMD EPYC, Intel Xeon).", "HSE06 single point, 4 runs (168 atoms): 429 to 846 s each on 16 vCPUs (AMD EPYC, Intel Xeon)."]}